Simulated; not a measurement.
{"formula": "Y3Ru2Ge7", "space_group": "Cmmm", "property": "relaxed structure and formation energy", "method": {"name": "r²SCAN", "program": "dft", "known_error": "On alloys and other crystals with few anions or none in our tests, it missed measured formation enthalpies by 0.05 eV per atom and volumes by 1.5% on average. Its competing phases and elements may have used any of our builds. Put on one zero, their energies agreed within 0.13 meV per atom in nine of ten, but about one magnetic run in fifty ended in another state."}, "notes": ["A learned potential took the relaxation's first steps, and DFT finished it. No distortion of lower symmetry was looked for, except any that an order of spins or orbitals brings, so the crystal may be unstable against one.", "The hull is built from a list of measured and predicted phases of these elements, in the same method. Most of those were relaxed by a learned potential and then loosely by DFT, which in a few left the potential's cell as it was.", "In our tests the cohesive energies of 22 transition metals missed by 0.4 eV per atom on average, and a compound carries its elements' errors in proportion.", "The states at the Fermi level are averaged over about 0.1 eV.", "A label such as Y1 counts that element's sites, in the structure's order.", "The formation energy is relative to hcp Y (ferromagnetic in r²SCAN, unlike the real metal; the moments lower that metal by about 40 meV per Y atom), hcp Ru and diamond Ge.", "Our list of phases has no other structure of this formula, so none was compared."], "structure": {"cell": {"a": 4.333, "b": 25.327, "c": 4.259}, "sites": [["Y", "2a", 0, 0, 0], ["Y", "4j", 0, 0.3164, 0.5], ["Ru", "4i", 0, 0.1276, 0], ["Ge", "2c", 0.5, 0, 0.5], ["Ge", "4i", 0, 0.2221, 0], ["Ge", "4i", 0, 0.414, 0], ["Ge", "4j", 0, 0.0848, 0.5]], "relaxed_in": "r²SCAN", "before_relaxation": {"source": "a calculated one from the Alexandria database", "space_group": "Cmmm", "cell": {"a": 4.339, "b": 25.605, "c": 4.281}, "sites": [["Y", "2a", 0, 0, 0], ["Y", "4j", 0, 0.3167, 0.5], ["Ru", "4i", 0, 0.128, 0], ["Ge", "2c", 0.5, 0, 0.5], ["Ge", "4i", 0, 0.2219, 0], ["Ge", "4i", 0, 0.4146, 0], ["Ge", "4j", 0, 0.0848, 0.5]]}}, "values": {"formation_energy_eV_per_atom": -0.613, "energy_above_hull_meV_per_atom": 50, "cohesive_energy_eV_per_atom": 4.96, "band_gap_eV": 0.0, "states_at_fermi_level_per_eV_per_atom": 0.37, "unenhanced_sommerfeld_coefficient_mJ_per_K2_per_mol_of_atoms": 0.87, "density_g_per_cm3": 6.94, "volume_Å3_per_atom": 19.47, "magnetic_order": "none", "dimensions_of_bonding": 3, "is_polar": false, "nearest_neighbours_Å": {"Ru–Ge": 2.39, "Y–Ge": 3.02}, "neighbours": {"Y1": "12 Ge (4 at 3.02, 4 at 3.04 and 4 at 3.07 Å) and 2 Ru at 3.23 Å", "Y2": "10 Ge at 3.19 to 3.31 Å and 4 Ru at 3.35 Å", "Ru": "5 Ge (3 at 2.39 and 2 at 2.41 Å) and 5 Y (1 at 3.23 and 4 at 3.35 Å)", "Ge1": "4 Y at 3.04 Å and 8 Ge at 3.05 Å [cuboctahedron]", "Ge2": "1 Ru at 2.39 Å, 2 Ge at 2.59 Å and 6 Y (4 at 3.19 and 2 at 3.20 Å)", "Ge3 and Ge4": "2 Ru at 2.39 to 2.41 Å (126 to 128° apart), 6 Ge at 3.04 to 3.05 Å and 4 Y at 3.02 to 3.31 Å"}, "shortest_distances_of_other_pairs_Å": {"Y–Y": 4.0}, "lowest_mixture_of_other_formulas": [{"formula": "Y2Ru3Ge5", "space_group": "Ibam", "share_of_atoms": 0.556, "formation_energy_eV_per_atom": -0.677, "structure_is_from": "the Materials Project"}, {"formula": "Y3Ge5", "space_group": "Fdd2", "share_of_atoms": 0.37, "formation_energy_eV_per_atom": -0.774, "structure_is_from": "the Materials Project"}, {"formula": "Ge", "share_of_atoms": 0.074}], "energy_above_that_mixture_meV_per_atom": 50}, "notes_on_the_results": {"notes": ["No lower state came from starting with parallel or opposed spins."]}, "run_times": {"relaxation_and_ground_state": ["The learned potential PET-MAD, first guess at the structure, which DFT may not use (12 atoms): 14 s on 4 vCPUs (AMD EPYC).", "r²SCAN single point, 8 runs (12 atoms): from 11 s (128 k-points, light settings) to 39 s (128 k-points, spin-polarised, light settings) on 4 vCPUs, summing to 2.8 min.", "r²SCAN single point, 6 runs: from 9 s (24 atoms, 64 k-points, spin-polarised, light settings) to 29 s (24 atoms, 98 k-points, spin-polarised, light settings) on 16 vCPUs (AMD EPYC), summing to 2.0 min.", "r²SCAN relaxation, 2 runs (12 atoms, 5 steps): 12 s (144 k-points) and 20 s (384 k-points) on 16 vCPUs (AMD EPYC).", "r²SCAN single point with band energies (12 atoms, 243 k-points, bands at 198 k-points): 16 s on 16 vCPUs (AMD EPYC).", "Together these used 57 vCPU-minutes."]}}